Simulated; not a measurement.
{"formula": "BaCuTeF", "space_group": "P4/nmm", "property": "spin–orbit splittings at the band edges", "method": {"name": "r²SCAN with spin–orbit coupling", "program": "dft", "known_error": "In our tests on 11 semiconductors with no atom heavier than tellurium, r²SCAN's split-off energies were typically 5% under the measured ones (in Carrier and Wei, arXiv:cond-mat/0403409), while its gaps are usually too narrow, and its spin splittings have had only one test against measurement (Sakano et al., arXiv:1205.3005)."}, "notes": ["The bands, and so the gap, were made self-consistent with spin–orbit coupling, with no atom moved.", "The crystal has an inversion, which with time reversal keeps every level twofold, so no band's spins are split.", "The remaining notes are on the crystal's structure and ground state.", "r²SCAN puts Cu's and Ag's filled d levels too high, so such a compound's gap is typically 0.6 to 1.1 eV too narrow, and can close.", "With spin–orbit coupling a gap in r²SCAN is usually too narrow, so it needn't be nearer the real one than the gap without."], "values": {"r²SCAN_gap_without_the_coupling_eV": 1.23, "r²SCAN_gap_with_the_coupling_eV": 1.08, "valence_top_at": "Γ", "conduction_bottom_at": "Γ", "valence_spin_splitting_meV": 0, "valence_spin_splitting_coefficient_α_eV_Å": 0, "conduction_spin_splitting_meV": 0, "conduction_spin_splitting_coefficient_α_eV_Å": 0}, "measured": ["Measured: band gap 2.3 eV.", "Measured: band gap 2.3 eV (298 K, bulk sample).", "Measured: band gap 2.3 eV (P4/nmm, 298 K, bulk)."], "structure": {"origin_choice": 2, "cell": {"a": 4.42, "c": 9.425}, "sites": [["Ba", "2c", 0.25, 0.25, 0.3433], ["Cu", "2a", 0.75, 0.25, 0], ["Te", "2c", 0.25, 0.25, 0.84], ["F", "2b", 0.75, 0.25, 0.5]], "relaxed_in": "r²SCAN", "starting_structure": "a calculated one from the Materials Project"}, "ground_state": {"method": "r²SCAN", "program": "dft", "energy_above_hull_meV_per_atom": 0, "magnetic_order": "none"}, "notes_on_the_results": {"notes": ["Without the coupling, neither edge is a threefold level that lies clear of the other bands, so no split-off energy is given."]}, "run_times": {"this_property": ["r²SCAN+SOC single point with band energies (8 atoms, 75 k-points, with a search for the band edges): 85 s on 16 vCPUs (AMD EPYC)."]}}